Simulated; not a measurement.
{"formula": "MnTaTe2", "space_group": "Cmce", "property": "orbital make-up of the electronic states", "method": {"name": "r²SCAN+rVV10, with Löwdin's projections of the states", "program": "our DFT code", "known_error": "In our tests on 61 crystals, our DFT code and VASP agreed within 0.05 eV on a centre and 1 point on a share nine times in ten, but another choice of orbitals often changes a share by 10 to 60% of itself, and typically moves a centre by 0.1 eV, or by 0.3 for an early metal's d and 0.7 for a metal's p."}, "notes": ["Our DFT code projects the states on free atoms' orbitals, made orthogonal by Löwdin's method, and our own script averages over energy, so counts and shares are approximate.", "A shell's centre is the mean energy of the middle 80% of its filled states, over all its element's atoms, and its marks are the means around their 10% and 90% points. Its count includes its share of the bonds, so a formally empty shell has one too.", "Energies are from the Fermi level, and states are counted down to −12 eV, or −17 for Ta 5d, Te 5s and Te 5p. A shell may have gaps between its marks, so its centre is a mean and needn't be a level. Weight in a distant band can pull a mark far out, and the centre too.", "Densities of states are of both spins, and are converged to about 5%, except beside narrow peaks and in dips. Those at the Fermi level are averaged over about 0.1 eV, so beside a steep edge they take in its tail.", "The rest of the states lies in shells that aren't named, such as most elements' outer s, or in no orbital, as between the atoms. Most metals' empty p shells aren't projected on, so their neighbours' counts and shares take in part of that weight.", "These states are calculated without spin–orbit coupling, which would split Ta 5d and Te 5p.", "The remaining notes are on the crystal's structure and ground state.", "r²SCAN+rVV10 can give a metal moments that are too large, or that the real one lacks, and can choose the wrong order."], "caution": "The crystal's structure or ground state is in some doubt; see the notes after the results.", "values": {"filled_shells": {"Mn 3d": {"electrons_per_atom": 5.7, "centre_eV": -2.81, "lower_mark_eV": -4.7, "upper_mark_eV": -1.0}, "Ta 5d": {"electrons_per_atom": 4.2, "centre_eV": -2.64, "lower_mark_eV": -6.6, "upper_mark_eV": -0.7}, "Te 5s": {"electrons_per_atom": 1.8, "centre_eV": -11.98, "lower_mark_eV": -12.9, "upper_mark_eV": -7.4}, "Te 5p": {"electrons_per_atom": 4.3, "centre_eV": -3.73, "lower_mark_eV": -5.9, "upper_mark_eV": -1.3}}, "states_at_the_fermi_level_per_eV_per_atom": 0.32, "mean_states_per_eV_per_atom_in_ranges_from_the_fermi_level": {"−1.5 to 0 eV": 0.6, "−0.3 to 0 eV": 0.25, "0 to 0.3 eV": 0.41, "0 to 1.5 eV": 0.54}, "shares_at_the_fermi_level_percent": {"Ta 5d": 46, "Mn 3d": 24, "Te 5p": 21, "Te 5s": 1, "the rest": 8}, "states_at_the_fermi_level_per_eV_per_atom_of_its_element": {"Mn 3d": 0.31, "Ta 5d": 0.59, "Te 5s": 0.005, "Te 5p": 0.13}}, "structure": {"cell": {"a": 8.261, "b": 14.883, "c": 6.285}, "sites": [["Mn", "8f", 0, 0.0665, 0.1503], ["Ta", "8d", 0.2777, 0, 0], ["Te", "8e", 0.25, 0.1638, 0.25], ["Te", "8f", 0, 0.1073, 0.7347]], "relaxed_in": "r²SCAN+rVV10", "starting_structure": "a calculated one from the Alexandria database"}, "ground_state": {"method": "r²SCAN+rVV10", "program": "our DFT code", "energy_above_hull_meV_per_atom": 145, "magnetic_order": "antiferromagnetic", "kind_of_order_is_decided_in_this_method": false}, "notes_on_the_results": {"notes": ["Within 1.5 eV of the Fermi level the density of states, per eV and atom and averaged over about 0.1 eV, is highest (1.12) at the lower end of that range. Within 1.5 eV of the Fermi level it is lowest (0.24) at −0.15 eV.", "The remaining notes are on the crystal's structure and ground state.", "The crystal's relaxation began in space group P2_1/c with 16 atoms in the primitive cell, and ended within 0.03 Å of the higher symmetry of space group Cmce.", "The magnetic order is undecided, since the lowest states are too close to rank with confidence."]}, "run_times": {"this_property": ["Our DFT code, r²SCAN+rVV10 single point with density of states (32 atoms, 90 k-points, 440-point k-mesh for the density of states, spin-polarised): 13 min on 16 vCPUs (Intel Xeon)."]}}